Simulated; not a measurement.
{"formula": "Rb2ZnBr4", "space_group": "Pnma", "property": "effective masses", "method": {"name": "r²SCAN+rVV10 without spin–orbit coupling or phonons, as the bare bands' conductivity masses, averaged over each edge's carriers at 300 K", "program": "The DFT code and BoltzTraP2 26.3.1", "known_error": "In our tests against HSE06 with spin–orbit coupling, r²SCAN's mean masses were 8% off for the electrons of 12 semiconductors and 13% off for the holes of nine, which were mostly too light."}, "notes": ["A carrier's mass is the harmonic mean over directions.", "The distance to the next band is the least at one k-point, among the states within 0.1 eV of the edge.", "The remaining notes are on the crystal's structure and ground state.", "The gap of a halide in r²SCAN+rVV10 is typically 25 to 35% too narrow, by our tests."], "values": {"electron_mass_mₑ": 0.38, "electron_masses_by_direction_mₑ": {"along b": 0.36, "along a": 0.37, "along c": 0.4}, "electron_density_of_states_mass_mₑ": 0.37, "effective_density_of_conduction_states_at_300_K_per_cm3": 5.6e+18, "conduction_bottom_at": "Γ", "distance_to_the_next_conduction_band_eV": 0.69, "hole_mass_mₑ": 1.2, "hole_masses_by_direction_mₑ": {"along b": 0.45, "along a": 8.0, "along c": 9.0}, "hole_density_of_states_mass_mₑ": 2.6, "effective_density_of_valence_states_at_300_K_per_cm3": 1e+20, "valence_top_at": "Γ", "distance_to_the_next_valence_band_eV": 0.0}, "structure": {"cell": {"a": 9.66, "b": 7.488, "c": 13.178}, "sites": [["Rb", "4c", 0.0207, 0.25, 0.1707], ["Rb", "4c", 0.3778, 0.25, 0.9163], ["Zn", "4c", 0.2741, 0.25, 0.5763], ["Br", "4c", 0.0205, 0.25, 0.9082], ["Br", "4c", 0.1849, 0.25, 0.4055], ["Br", "8d", 0.1746, 0.5079, 0.6548]], "relaxed_in": "r²SCAN+rVV10", "starting_structure": "a calculated one from the Materials Project"}, "ground_state": {"method": "r²SCAN+rVV10", "program": "dft", "energy_above_hull_meV_per_atom": 0, "magnetic_order": "none"}, "notes_on_the_results": {"notes": ["The remaining notes are on the crystal's structure and ground state.", "The crystal's relaxation began in space group Pna2_1 with 28 atoms in the primitive cell, and ended within 0.03 Å of the higher symmetry of space group Pnma."]}, "run_times": {"this_property": ["r²SCAN+rVV10 single point with band energies, 6 runs (28 atoms, 12 k-points): from 11 s (bands at 4 k-points) to 3.2 min (bands at 320 k-points) on 16 vCPUs (AMD EPYC), summing to 9.4 min.", "BoltzTraP2, band interpolation and Boltzmann transport (28 atoms, 14 bands, 276 irreducible k-points): 7 s on 4 vCPUs (AMD EPYC).", "Together these used 2.5 vCPU-hours."]}}